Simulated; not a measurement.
{"formula": "BeSnAs2", "space_group": "I-42d", "property": "point defect", "of": {"defect": "Al on Sn's site"}, "method": {"name": "r²SCAN supercell at one k-point, searched from several starting structures in PBEsol, corrected for its size, and set against HSE06's band edges", "program": "VASP 6.6.1, with our DFT code for the band edges and the permittivity, and pydefect 0.10.1 for the correction", "known_error": "Twenty-four acceptors' levels were 0.26 eV from measured ones on average, and mostly too deep; formation energies were 0.5 eV off for Schottky and Frenkel pairs, nearly all in halides, and a like calculation of neutral oxygen vacancies was 0.8 eV off."}, "notes": ["Charges from +1 to −1 were calculated, in a supercell of 48 atoms whose images lie 10.5 Å apart. There, at one mean-value k-point, away from Γ, VASP relaxed six defect structures with PBEsol, and then, with r²SCAN, the best at each charge that the defect held. A relaxation stops, often at its first step in the second functional, once it is predicted to gain under 4 meV more in the first or 8 meV in the second, and that gain is counted. One that runs out of steps may have up to 50 meV left. The size correction (after Kumagai and Oba) uses a static permittivity of 13.2 to 13.3 by axis.", "Only the nearest neighbours are listed, so longer bonds may be left out.", "The remaining notes are on the crystal's structure and ground state.", "With spin–orbit coupling a gap in r²SCAN is usually too narrow, so it needn't be nearer the real one than the gap without."], "structure": {"cell": {"a": 5.613, "c": 11.295}, "sites": [["Be", "4a", 0, 0, 0], ["Sn", "4b", 0, 0, 0.5], ["As", "8d", 0.1974, 0.25, 0.125]], "relaxed_in": "r²SCAN", "starting_structure": "a calculated one from the Materials Project"}, "values": {"host_band_gap_eV": 1.33, "stable_charges": [0, -1], "transition_levels": [{"charges": "0/-1", "above_valence_band_eV": 0.03, "below_conduction_band_eV": 1.31, "kind": "shallow acceptor"}], "formation_energy_with_fermi_level_at_valence_band_top_eV": {"0": 0.48, "-1": 0.51}, "formation_energy_with_fermi_level_in_mid_gap_eV": -0.16, "growth_for_these_energies": {"favours_the_defect": "most", "chemical_potentials_from_elements_at_0_K_eV": {"Al": -0.94, "Sn": -0.29}, "in_equilibrium_with": ["solid BeAs₂ (structure by analogy)", "solid AlAs from the Materials Project", "solid Be₃As₂ from our own calculations"]}}, "ground_state": {"method": "r²SCAN", "program": "our DFT code", "energy_above_hull_meV_per_atom": 0, "magnetic_order": "none"}, "notes_on_the_results": {"notes": ["Aligned by the mean electrostatic potential, HSE06's valence-band top lies 0.19 eV below r²SCAN's, and its conduction-band bottom 0.16 eV above r²SCAN's, whose gap is 0.98 eV with the supercell's settings. These values leave out spin–orbit coupling, which narrows the ground state's gap by 0.11 eV. Unless it is said below, a deep level stays put while those edges move, so its depth changes by that edge's shift.", "The level (0/−1) is shallow: no deeper state of its hole was found by a search that began in PBEsol, and a hydrogen-like model with a calculated band mass of 0.38 free-electron masses binds it by roughly 0.029 eV.", "At a charge of −1, it has 4 As at 2.47 Å, where Sn had 4 As at 2.62 Å.", "With the Fermi level less than 0.82 eV below the conduction-band bottom its energy is below zero, so it would form until it had pushed the Fermi level back.", "The remaining notes are on the crystal's structure and ground state.", "At its size, the gap in r²SCAN is typically 20 to 40% too narrow, by our tests, and can be under half the real one."]}, "run_times": {"this_property": ["Our DFT code, r²SCAN single point (8 atoms, 75 k-points): 9 s on 4 vCPUs (Intel Xeon Platinum 8375C).", "Our DFT code, HSE06 single point with band energies, 2 runs (8 atoms, 75 k-points, bands at 1 k-point): 29 s each on 16 vCPUs.", "Our DFT code, r²SCAN single point with band energies (8 atoms, 5×5×5 k-mesh, bands at 4 k-points): 6 s on 4 vCPUs (AMD EPYC).", "Our DFT code, r²SCAN DFPT Γ-point phonons, permittivity and Born charges with their ground state (8 atoms, 147 k-points, 8×8×8 k-mesh for the density and further k-points of its own for the field's response): 5.8 min on 4 vCPUs (Intel Xeon Platinum 8375C).", "pydefect, finite-size charge corrections, 5 runs: 2 to 3 s each on 4 vCPUs (AMD EPYC), summing to 11 s.", "Its runs, timed or not, include those on the perfect crystal, and any on an element, but not those behind its hull of competing phases."]}}